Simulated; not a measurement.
{"title": "SiH₂(g) → SiH₂*, at an atom of a step's edge and a top atom bonded to it (bare Si and bare C) on otherwise H-covered 4H-SiC(000-1) with bilayer steps", "sort": "addition to dangling bonds", "process": "epitaxy on 4H-SiC from the vapour, or its doping, pretreatment or contamination", "equation": "SiH₂(g) → SiH₂*", "surface": "H-covered 4H-SiC(000-1) with bilayer steps: the face that ends in C, with a strip of the top bilayer, four zigzag chains wide, that runs along ⟨11-20⟩ and repeats every eight. The slab is two atomic layers thinner between the strips. The site is at the edge that ends in atoms with one dangling bond each. At the other edge, a top atom of Si is bonded to the lower terrace, and one of C bears two H. The terraces are far narrower than an off-axis wafer's, and only one of the polytype's two sorts of bilayer is on top. Each dangling bond bears H, except at the reacting site. The site is an atom of a step's edge and a top atom bonded to it (Si and C), which are bare. What it costs to uncover a site isn't counted. In the equation, * marks a group on the surface.", "molecules": ["silylene"], "series": [{"series": "addition to dangling bonds, as the reaction changes (crystal: 4H-SiC; face: (000-1) with bilayer steps; cover of the other sites: H; at an atom of a step's edge and a top atom bonded to it (bare Si and bare C))", "what_changes": "the reaction", "here": "SiH₂(g) → SiH₂*"}, {"series": "addition to dangling bonds, as the site changes (reaction: SiH₂(g) → SiH₂*; crystal: 4H-SiC; face: (000-1) with bilayer steps; cover of the other sites: H)", "what_changes": "the site", "here": "at an atom of a step's edge and a top atom bonded to it (bare Si and bare C)"}, {"series": "addition to dangling bonds, as the face changes (reaction: SiH₂(g) → SiH₂*; crystal: 4H-SiC; cover of the other sites: H; site: an atom of a step's edge and a top atom bonded to it)", "what_changes": "the face", "here": "(000-1) with bilayer steps, at an atom of a step's edge and a top atom bonded to it (bare Si and bare C)"}], "method": {"slab": "The slab has 6 atomic layers, and was built at the bulk's r²SCAN+rVV10 lattice constants. Its lowest two layers are held, as is the underside's ending of H. The top's reconstruction and cover were chosen, and weren't tested against others. For this record DFT relaxed all but the 96 held atoms of the slab's 230 (Si₈₀C₈₀H₇₀), in a periodic cell of 12.30 by 21.30 Å at 90° (2.62 nm²) that is 25 Å high.", "dft": "Plane-wave PAW DFT in our DFT code, with a cutoff of 510 eV (around which the plane waves fade out), the single k-point (0.25, 0.25), Gaussian smearing of 0.02 eV and a dipole correction. Each gas is one molecule in a box, at the same cutoff. Structures were converged on r²SCAN+rVV10's own forces, to 0.03 eV/Å unless a doubt says otherwise, by our optimiser, in which a learned potential only chooses the next point. Each energy is then a single point with a search for lower electronic states, magnetic ones included. The values in HSE06-D3(BJ), rev-vdW-DF2, RPBE and ωB97M-V are such single points on r²SCAN+rVV10's structures, and not those methods' own minima or saddles. RPBE has no dispersion term, so can put a state that dispersion binds, as it does a large adsorbed molecule, far too high.", "search": "Paths were searched with the potential PET-MAD (PET-MAD-S 1.6, learned from r²SCAN without spin), with D3(BJ) added. From 1 choice of reacting atoms it relaxed 80 poses with the bonds half made, tried to climb from 2 of them to saddles, and drove the bonds from 10 other starts, and found 6 paths, repeats included. One of the lowest paths was then tried in DFT. A lower path, or another reaction altogether, may exist. Any barrier between the gas and the path's start wasn't searched for in DFT.", "zero_point_terms": "They are harmonic, from the vibrations of 13 atoms at and around the reacting bonds, with all the others held. Each is for r²SCAN+rVV10's own states, and needn't suit a method whose value is between others."}, "known_errors": ["This sort of step missed our check against measurements. Against the measured activation energy of acetylene's sticking on Si(001), with zero-point terms added and the lowest of our mechanisms, r²SCAN+rVV10 was 0.50 eV too low (311% of its size). On the same structures the error was 0.48 eV (302%) in HSE06-D3(BJ), 0.41 eV (255%) in rev-vdW-DF2, 0.01 eV (6%) in RPBE. An apparent activation energy of sticking is only a rough measure of the saddle's energy from the gas.", "In 94 random steps of this kind, a second search with two to four times the tries found a path more than 0.1 eV lower, or one with no barrier, in 6, where barriers averaged 1.0 eV. Six slower ones hadn't ended, and neither search can find a mechanism that wasn't among its routes.", "On our structures, mostly of non-metals, VASP's single points repeated 133 of r²SCAN+rVV10's barriers to 0.008 eV on average (1% of their mean size), and 159 reaction energies to 0.012 eV (1%). A finer k-mesh moved such values by under 0.01 eV on average (under 1%), and by 0.17 eV at most.", "Energies are electronic ones, extrapolated to no smearing, with no zero-point, thermal or entropy terms and no spin–orbit coupling. They hold for this slab and coverage, and the slab's size wasn't varied for this case."], "doubts": ["Some of these results are doubtful; see the notes after them."], "reacting_bonds": {"site_and_mechanism": "the Si atom bridges the two sites", "bonds_to_form": ["Si231–Si19", "Si231–C2"]}, "outcome": "No barrier was found along this path. DFT followed it downhill to the reacted state. It starts 0.48 eV below the reactants apart, with the gas's nearest atom 3.1 Å from one of the surface's.", "values": [{"quantity": "barrier from the path's start to its end", "definition": "No saddle was found, in r²SCAN+rVV10. The other methods didn't test that.", "eV": {"r²SCAN+rVV10": 0.0}}, {"quantity": "reaction energy", "definition": "The energy of the path's end less that of the reactants apart. It's negative where the step releases energy. The product is the minimum in which this path ends, and may not be the lowest.", "eV": {"r²SCAN+rVV10": -3.49, "HSE06-D3(BJ)": -3.59, "rev-vdW-DF2": -3.18, "RPBE": -2.73, "ωB97M-V": -3.23}, "agreement": "The slab's 4 methods with dispersion agree on the sign, and span 0.41 eV, or 12% of r²SCAN+rVV10's value. RPBE, without dispersion, has the same sign as r²SCAN+rVV10.", "zero_point_term_to_add_eV": {"r²SCAN+rVV10": 0.18}}], "states": {"about": "All of these are r²SCAN+rVV10's, unless a key names another method. An atom's number is its place in the cell, and a bonded neighbour is any atom within about 1.3 times the sum of the covalent radii, which at a saddle can be a mere contact. Energies count from the surface before the step, with any arriving gas far away. Stiff vibrations are the harmonic ones above 1300 cm⁻¹, of the atoms around the reacting bonds alone. A slab's gap and edges are those of the whole thin slab at its k-points, surface states and underside included, so they aren't the material's own. Those points omit Γ, so they can overstate even the slab's gap, and serve only to compare states. Where a molecule has no bound empty level, its LUMO is a state of its box. The dipole is the whole cell's, and is positive where its positive end is on top.", "in_order": [{"state": "the surface before the step", "is": "a minimum", "stiff_vibrations_per_cm": [2124, 3048], "bonded_neighbours_Å": {"C2": "Si19 1.74, Si18 1.82, Si22 1.85", "Si19": "C2 1.74, C3 1.83, C47 1.83"}, "bader_charges_e": {"C2": -2.78, "Si19": 2.72}, "gap_eV": {"r²SCAN+rVV10": 2.13, "HSE06-D3(BJ)": 2.8}, "band_edges_from_the_vacuum_eV": {"r²SCAN+rVV10": {"highest_filled": -4.41, "lowest_empty": -2.27}, "HSE06-D3(BJ)": {"highest_filled": -4.8, "lowest_empty": -2.0}}, "dipole_e_Å": 2.28}, {"state": "the arriving gas", "is": "a molecule of SiH₂", "stiff_vibrations_per_cm": [2040, 2044], "bonded_neighbours_Å": {"Si231": "H233 1.52, H232 1.52"}, "bader_charges_e": {"Si231": 1.38}, "homo_lumo_gap_eV": {"r²SCAN+rVV10": 2.58, "HSE06-D3(BJ)": 3.01}}, {"state": "the path's start", "is": "no minimum, but the point from which DFT's free relaxation began, as the potential's search placed it", "energy_eV": -0.48, "lengths_Å": {"Si231–Si19": 4.12, "Si231–C2": 3.59}}, {"state": "the path's end", "is": "a minimum", "energy_eV": -3.49, "lengths_Å": {"Si231–Si19": 2.27, "Si231–C2": 1.9}, "stiff_vibrations_per_cm": [2142, 2154, 2217, 3028], "bonded_neighbours_Å": {"C2": "Si22 1.86, Si18 1.87, Si19 1.89, Si231 1.90", "Si19": "C3 1.87, C47 1.87, C2 1.89, Si231 2.27", "Si231": "H233 1.48, H232 1.49, C2 1.90, Si19 2.27"}, "bader_charges_e": {"C2": -2.92, "Si19": 2.24, "Si231": 1.99, "sum over the atoms from the gas": 0.6}, "gap_eV": {"r²SCAN+rVV10": 3.09, "HSE06-D3(BJ)": 3.69}, "dipole_e_Å": 2.32}]}, "structures": {"about": "Positions in Å of the reacting groups and the atoms that hold them, with the vacuum along +z. The slab is periodic in its plane, so two bonded atoms may be printed a cell apart. The minima and saddles are r²SCAN+rVV10's.", "the path's start": "C2 4.61 9.70 13.20; C3 7.70 9.72 13.13; Si18 3.10 8.87 12.55; Si19 6.10 9.18 12.44; Si22 4.61 11.48 12.59; C47 6.16 8.87 10.63; Si231 5.71 8.96 16.54; H232 5.11 10.08 17.39; H233 4.64 7.99 17.03", "the path's end": "C2 4.59 9.75 13.15; C3 7.71 9.78 13.10; Si18 3.07 8.90 12.47; Si19 6.16 8.92 12.50; Si22 4.60 11.51 12.59; C47 6.16 8.84 10.63; Si231 5.15 8.52 14.48; H232 5.93 9.06 15.63; H233 4.09 7.62 15.01"}, "notes_on_the_results": {"doubts": ["The single point of the arriving gas has a force of 0.24 eV/Å, where the run that made its structure had 0.01."]}, "run_times": ["relaxations with the learned potential PET-MAD and D3(BJ) (230 atoms): 66 s on 8 vCPUs (AMD EPYC).", "search for the step's paths with the learned potential PET-MAD and D3(BJ) (233 atoms): 1,132 s on 16 vCPUs (AMD EPYC).", "r²SCAN+rVV10 relaxation in our DFT code, with the learned potential PET-MAD choosing the steps (230 atoms): 123 s on 16 vCPUs (Intel Xeon).", "r²SCAN+rVV10 single point in our DFT code, with a search for lower electronic states, 3 runs (230 to 233 atoms): 225 to 293 s each on 16 vCPUs (AMD EPYC, Intel Xeon).", "r²SCAN+rVV10 relaxation of a molecule in our DFT code, with the learned potential PET-MAD choosing the steps (3 atoms): 16 s on 8 vCPUs (AMD EPYC).", "r²SCAN+rVV10 single point of a molecule in our DFT code, with a search for lower electronic states (3 atoms): 55 s on 8 vCPUs (AMD EPYC).", "r²SCAN+rVV10 search for saddles and their ends in our DFT code, with the learned potential PET-MAD choosing the steps (233 atoms): 328 s on 16 vCPUs (AMD EPYC).", "rev-vdW-DF2 single point of a molecule in our DFT code, with a search for lower electronic states (3 atoms): 14 s on 8 vCPUs (AMD EPYC).", "RPBE single point of a molecule in our DFT code, with a search for lower electronic states (3 atoms): 8 s on 8 vCPUs (AMD EPYC).", "HSE06-D3(BJ) single point of a molecule in our DFT code, with a search for lower electronic states (3 atoms): 20 s on 8 vCPUs (AMD EPYC).", "ωB97M-V single point of a molecule in our DFT code, with a search for lower electronic states (3 atoms): 45 s on 8 vCPUs (AMD EPYC).", "rev-vdW-DF2 single point in our DFT code, with a search for lower electronic states, 2 runs (230 to 233 atoms): 135 to 140 s each on 16 vCPUs (AMD EPYC).", "RPBE single point in our DFT code, with a search for lower electronic states, 2 runs (230 to 233 atoms): 126 to 204 s each on 16 vCPUs (Intel Xeon).", "HSE06-D3(BJ) single point in our DFT code, with a search for lower electronic states (230 atoms): 30 s on one H200.", "ωB97M-V single point in our DFT code, with a search for lower electronic states (230 atoms): 111 s on one H200.", "HSE06-D3(BJ) single point in our DFT code, with a search for lower electronic states (233 atoms): 1,540 s on 16 vCPUs (AMD EPYC).", "a run of our DFT code that needed more memory (233 atoms): 2,295 s on 16 vCPUs (Intel Xeon).", "ωB97M-V single point in our DFT code, with a search for lower electronic states (233 atoms): 4,031 s on 32 vCPUs (AMD EPYC 9755).", "r²SCAN+rVV10 force constants by finite differences in our DFT code, 2 runs (230 to 233 atoms): 950 to 1,139 s each on 16 vCPUs (AMD EPYC).", "r²SCAN+rVV10 force constants by finite differences in our DFT code (3 atoms): 43 s on 8 vCPUs (AMD EPYC)."]}